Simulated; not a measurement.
{"formula": "Ca2Ge", "space_group": "Pnma", "property": "vacancy", "of": {"defect": "Ge vacancy", "charge": 0}, "method": {"name": "r²SCAN supercell, relaxed in a fixed cell", "program": "dft", "known_error": "In 25 pure metals the vacancy's energy was 0.3 eV from the measured one on average and up to 1.1 eV off, and five vacancies other than O's in compounds with a gap were 0.2 to 1.1 eV too low; no alloy or metallic compound was checked, and of magnetic compounds only two oxides, whose O vacancies were 0.3 and 0.9 eV too high."}, "notes": ["It is in a supercell of 72 atoms that repeats every 11.8 Å.", "In the compound the chemical potential of Ge is at most its element's, and wherever it is lower, the vacancy costs less by as much.", "Only the neutral defect was calculated, though in a crystal with a gap a charged one may cost less."], "values": {"formation_energy_with_its_atom_put_in_its_element_eV": 3.2, "the_same_with_no_atom_moved_eV": 3.46, "element_as": "Ge (space group Fd-3m)", "change_of_net_moment_muB": 1.9}, "structure": {"cell": {"a": 7.654, "b": 4.832, "c": 9.015}, "sites": [["Ca", "4c", 0.0188, 0.25, 0.1768], ["Ca", "4c", 0.1531, 0.25, 0.5757], ["Ge", "4c", 0.2536, 0.25, 0.8966]], "relaxed_in": "r²SCAN", "starting_structure": "a calculated one from the Materials Project"}, "ground_state": {"method": "r²SCAN", "program": "dft", "energy_above_hull_meV_per_atom": 0, "magnetic_order": "none"}, "notes_on_the_results": {"notes": ["Relaxing moves the nearest atoms: 9 Ca by between 0.20 Å inwards and 0.20 Å outwards.", "The crystal's gap in r²SCAN is 0.60 eV, and the vacancy leaves 2.0 electrons in it, about 0.4 eV above the valence band (from 0.2 to 1.0 eV in this cell). In so small a cell, the vacancy's energy can lie 0.5 eV from a lone one's.", "A learned potential (PET-OMat) gave DFT its first guess, and found no other low minimum by pushing the atoms around this vacancy.", "The remaining notes are on the crystal's structure and ground state.", "At its size, the gap in r²SCAN is typically 20 to 40% too narrow, by our tests, and can be under half the real one."]}, "run_times": {"this_property": ["The learned potential PET-OMat, relaxations of a supercell with a vacancy (71 atoms, 1 defect position): 26 s on 16 vCPUs (AMD EPYC).", "r²SCAN relaxation in a fixed cell, 3 runs (8 k-points): from 48 s (72 atoms, 4 steps) to 2.4 min (71 atoms, spin-polarised, 5 steps) on 16 vCPUs (AMD EPYC), summing to 4.2 min.", "r²SCAN single point, 6 runs (71 atoms, spin-polarised): from 79 s (8 k-points) to 5.7 min (36 k-points) on 16 vCPUs (AMD EPYC), summing to 15 min.", "r²SCAN single point, 2 runs (12 atoms): 10 s (48 k-points) and 23 s (216 k-points) on 4 vCPUs (AMD EPYC).", "Together these used 5.3 vCPU-hours.", "Its runs, timed or not, include those on the perfect crystal, but not any shared ones behind its element's energy."]}}